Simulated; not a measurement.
{"formula": "YInTe3", "space_group": "Ama2", "property": "refractive index and optical absorption", "method": {"name": "r²SCAN with spin–orbit coupling, by independent particles, with the shift that would give HSE06's gap without the coupling, and without excitons, local fields or phonons", "program": "dft", "known_error": "In our tests it missed 15 measured gaps of compounds of Tl, Pb or Bi by 0.4 eV on average, mostly too low, and eight refractive indices were 4% too high."}, "notes": ["Each transition is smeared by 0.1 eV, which limits how well an onset is placed.", "Local fields would lower the index and the absorption most for light polarised perpendicular to its layers. In our tests on four layered semiconductors, that index less the one within the layers was 0.2 to 0.6 too high, so a large birefringence may be half the real one, and a small one many times too small or of the wrong sign.", "The onsets share the error of HSE06's gap. In our tests on 150 semiconductors to which it gave 1 to 4 eV, HSE06 missed the measured gap by 0.3 eV on average, and was up to about 1 eV too narrow in ionic ones.", "The remaining notes are on the crystal's structure and ground state.", "Without spin–orbit coupling, a narrow gap in r²SCAN+rVV10 of a compound of Sb, Te, Hg or Tl can be too wide as well as too narrow.", "With spin–orbit coupling a gap in r²SCAN+rVV10 is usually too narrow, so it needn't be nearer the real one than the gap without."], "caution": "Some of these results are doubtful; see the notes after them.", "structure": {"cell": {"a": 4.418, "b": 23.582, "c": 7.241}, "sites": [["Y", "4b", 0.25, 0.1684, 0], ["In", "4b", 0.25, 0.3759, 0.0702], ["Te", "4b", 0.25, 0.0679, 0.7297], ["Te", "4b", 0.25, 0.2709, 0.2661], ["Te", "4b", 0.25, 0.3966, 0.6966]], "relaxed_in": "r²SCAN+rVV10", "starting_structure": "a calculated one from the Alexandria database"}, "values": {"refractive_index_at_long_wavelengths": 2.8, "electronic_permittivity": 7.86, "refractive_index_at_589_nm": 3.36, "refractive_index_at_589_nm_by_polarisation": {"along a": 3.42, "along b": 3.08, "along c": 3.57}, "birefringence_at_long_wavelengths": 0.226, "birefringence_at_589_nm": 0.49, "abbe_number": null, "onset_of_direct_absorption_at_1_per_μm_eV": 1.65, "onset_above_band_gap_eV": 0.44, "onset_of_direct_absorption_at_10_per_μm_eV": 2.33, "direct_absorption_at_589_nm_per_μm": 4.8, "efficiency_of_an_ideal_solar_cell_0.5_μm_thick_by_direct_absorption_percent": 22.1}, "ground_state": {"method": "r²SCAN+rVV10", "program": "dft", "energy_above_hull_meV_per_atom": 41, "magnetic_order": "none"}, "notes_on_the_results": {"notes": ["Every transition is moved up by 0.35 eV, which without the coupling would make the least direct gap 1.58 eV, as in HSE06. The coupling narrows r²SCAN's least direct gap by 0.26 eV, to 0.97 eV, which the shift makes 1.32 eV. It narrows r²SCAN's band gap by 0.21 eV, and the same change turns the 1.43 eV in HSE06 into 1.22 eV.", "Direct absorption that is under 1 per μm, but can still matter in a thick piece, begins at the least direct gap of 1.32 eV.", "The polarisations' onsets lie close together: their spread, from where one reaches 1 per μm to where all do, is 0.02 eV.", "Up to 8 eV, the mean ε₂, smoothed, has peaks of 9.4 at 3.5 eV and 9.0 at 5.5 eV.", "Light of 589 nm lies above the direct gap, so the index there is the real part of a complex one, which we haven't tested and which can change fast with the wavelength. The mean index rises by 0.4212 from 656 to 486 nm, for an Abbe number of 5.6, which doesn't count, since the crystal absorbs at or near those wavelengths.", "Sunlight (AM1.5G) offers 39.1 mA/cm² above the band gap of 1.22 eV, of which a film 500 nm thick on a mirror, with no reflection at its front, absorbs 26.3 by direct transitions. With only the radiative loss of a perfect absorber with that gap, a film's efficiency would be 22.1%.", "Without the coupling, by the same functional and shift, absorption would reach 1 per μm at 1.88 eV, which is 0.45 eV above its band gap of 1.43 eV; the spread between polarisations would be 0.13 eV; at 589 nm the absorption would be 4.1 per μm and the index 3.39; a film's efficiency would be 20.3%."]}, "run_times": {"this_property": ["r²SCAN single point, 2 runs (10 atoms): 8 s (32 k-points) and 31 s (112 k-points) on 4 vCPUs (Intel Xeon).", "r²SCAN single point with band energies, 3 runs (10 atoms, 32 k-points): from 16 s (bands at 10 k-points) to 25 s (bands at 14 k-points) on 4 vCPUs, summing to 58 s.", "HSE06 single point with band energies (10 atoms, 48 k-points, bands at 2 k-points): 53 s on 16 vCPUs (Intel Xeon).", "r²SCAN+SOC single point with band energies (10 atoms, 32 k-points, with a search for the band edges over many further k-points): 28 s on 16 vCPUs (AMD EPYC).", "r²SCAN+SOC single point with independent-particle optics (10 atoms, 180 k-points, 1,440-point k-mesh for the optics, 148 empty bands): 33 min on 32 vCPUs (AMD EPYC).", "r²SCAN single point with independent-particle optics (10 atoms, 180 k-points, 1,440-point k-mesh for the optics, 74 empty bands): 6.2 min on 16 vCPUs (AMD EPYC).", "r²SCAN single point with independent-particle optics (10 atoms, 48 k-points, 74 empty bands): 10 min on 4 vCPUs (AMD EPYC).", "Together these used 20 vCPU-hours."]}}